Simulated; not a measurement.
{"pair": "Ne–Bi", "atomic_numbers": [10, 83], "series": ["Short-range repulsion between Ne and another atom", "Short-range repulsion between Bi and another atom"], "about": "The energy of two neutral atoms as they're pushed together, over that of the separate atoms in the same method. It sets how an ion scatters and slows in plasma etching, sputtering and implantation. Each value is that of the lowest electronic state found with the nuclei at rest. A real collision can be too fast to stay in that state, and can eject electrons, and in a solid the neighbours change the last few eV.", "method": "All-electron calculations in PySCF, spin-unrestricted, with scalar relativity (spin-free X2C), Gaussian nuclei, density fitting and no spin–orbit coupling. The basis is Dyall's uncontracted all-electron triple-zeta one, to which we added even-tempered diffuse functions, and d and f functions in its gaps. It has no counterpoise correction. Of the functionals, r²SCAN is the main one, and only ωB97M-V has a term for dispersion.", "search": "At each distance r²SCAN searched the spins and the numbers of filled σ, π, δ and φ orbitals, in the like double-zeta basis, with real orbitals and the symmetry C2v. It moved one electron at a time, tried the neighbouring distances' configurations and orbitals, and tried opposite spins on the two atoms. The other methods ranked up to twelve of its configurations within 2 eV of its lowest, in that basis. Its own lowest few and each of theirs were then run in the triple-zeta basis, where each method gives its lowest. They all start from r²SCAN's orbitals, so they can miss a state that it puts higher or lacks, as where Hartree–Fock would part the two spins further, or slide into another of the same symmetry. No solution's stability was tested, so one may be a saddle point, and too high. For each free atom, up to eight within 2 eV were run in every method. A d-block atom was also run from every high-spin filling of its s and d orbitals, and of their hybrids. Under about 100 eV, Hartree–Fock then made a like search of its own for the pair, and gives the lower of its two results. MP2 and CCSD(T) weren't run on that search's states.", "correlated_methods": "CCSD(T) is unrestricted MP2 in the triple-zeta basis, plus the difference between CCSD(T) and MP2 in the double-zeta one, without its highest empty orbitals. For the pair it's the lowest over the configurations that are lowest in r²SCAN, ωB97M-V or MP2. A run with an amplitude over 0.6 has broken down, and isn't counted, for the pair or for an atom. CCSD(T) also needs the same Hartree–Fock determinant in both bases. So under 100 eV it isn't given where a jump in the difference between their MP2 correlation energies suggests otherwise, as at about 0.2% of points. MP2 and CCSD(T) correlate the outer 29 of the 93 electrons, and are given only at distances where a gap still lies between those and the rest. In MP2 tests of four heavy pairs that freeze shallow shells, that raised the repulsion by up to 4% at 20 to 110 eV, and by up to 16% at a few eV.", "formulas": "ZBL, Kr–C and Molière aren't calculations of this pair. They're the general screened Coulomb formulas that simulators of sputtering and implantation use, with the last two on Firsov's screening length, as in SDTrimSP's manual (Mutzke et al., report IPP 2019-02).", "numerical_checks": "A sample of 89 pairs was searched again, about twice as widely. Atoms with open d shells are the hardest to search, and there is one such atom in 39 of those pairs, and two in 14. Of the sample's 1845 distances, the second search was over 0.05 eV lower at 5 (at worst by 0.08 eV, for Mg–La at 2.2 Å, or 4% of its energy of 2.11 eV), and the first at 4 (at worst by 0.12 eV, for Br–Zr at 2 Å, or 7.1% of its energy of -1.67 eV). At 24 test geometries of 12 pairs, a much finer grid, exact integrals on the same density, and dropping fewer nearly dependent functions each moved r²SCAN's repulsion by at most 0.004 eV, and at most 0.7%.", "lab_check": "This sort of pair hasn't been checked against measurements, which we have only for pairs of noble gases. Pairs of noble gases missed our check against 26 curves of 14 pairs, which were fitted to the scattering of fast beams between 1954 and 1974, and mostly come from one review (Leonas, Sov. Phys. Usp. 15, 266 (1973)). At the middles of those curves, from 0.4 to 78 eV, r²SCAN's closest approach is off by a mean 5.4% (the mark was 5%, the signed mean is +3.7% and the worst 13%), CCSD(T)'s by 5.4% and the ZBL formula's by 9.7%. In its changes between pairs, of a mean 0.61 Å, r²SCAN is off by 21% (the mark was a third), with the right sign in 219 of the 222 over 0.1 Å.", "doubts": ["All the methods lack spin–orbit coupling, which is strong in Bi. In rough tests of six pairs with W, Pt, Pb or Bi (smeared r²SCAN without spin, in the double-zeta basis), it raised the repulsion by 8 to 48% at 2 to 5 eV, and moved it by up to 5% near 35 eV, and by at most 0.6% over 200 eV. So the last few eV are probably too low, and the free atom's spin needn't be the real one's."], "free_atoms_in_r²SCAN": {"Ne": {"spin": 0, "highest_filled_level_eV": -13.97}, "Bi": {"spin": 3, "highest_filled_level_eV": -5.56}}, "energies_eV": [{"distance_Å": 0.25, "r²SCAN": 7995.4, "LDA": 7981.4, "PBE0": 7993.0, "ωB97M-V": 7995.9, "Hartree–Fock": 8005.0, "ZBL": 8557.9, "Kr–C": 7929.9, "Molière": 8010.6}, {"distance_Å": 0.3, "r²SCAN": 5153.2, "LDA": 5141.6, "PBE0": 5151.2, "ωB97M-V": 5153.4, "Hartree–Fock": 5160.5, "ZBL": 5539.3, "Kr–C": 5126.1, "Molière": 5384.9}, {"distance_Å": 0.35, "r²SCAN": 3488.8, "LDA": 3478.2, "PBE0": 3487.1, "ωB97M-V": 3489.0, "Hartree–Fock": 3495.6, "MP2": 3490.1, "CCSD(T)": 3490.9, "ZBL": 3743.1, "Kr–C": 3452.6, "Molière": 3786.4}, {"distance_Å": 0.4, "r²SCAN": 2453.1, "LDA": 2443.4, "PBE0": 2451.5, "ωB97M-V": 2453.4, "Hartree–Fock": 2459.5, "MP2": 2454.7, "CCSD(T)": 2455.3, "ZBL": 2615.9, "Kr–C": 2400.1, "Molière": 2747.1}, {"distance_Å": 0.45, "r²SCAN": 1766.3, "LDA": 1757.8, "PBE0": 1764.9, "ωB97M-V": 1766.8, "Hartree–Fock": 1772.2, "MP2": 1768.2, "CCSD(T)": 1768.6, "ZBL": 1878.3, "Kr–C": 1711.3, "Molière": 2038.3}, {"distance_Å": 0.5, "r²SCAN": 1292.2, "LDA": 1284.6, "PBE0": 1290.9, "ωB97M-V": 1292.6, "Hartree–Fock": 1297.3, "MP2": 1293.9, "CCSD(T)": 1294.2, "ZBL": 1378.8, "Kr–C": 1246.2, "Molière": 1537.5}, {"distance_Å": 0.6, "r²SCAN": 723.5, "LDA": 717.6, "PBE0": 722.4, "ωB97M-V": 723.8, "Hartree–Fock": 727.2, "MP2": 724.7, "CCSD(T)": 724.8, "ZBL": 782.5, "Kr–C": 695.4, "Molière": 905.8}, {"distance_Å": 0.7, "r²SCAN": 430.5, "LDA": 425.7, "PBE0": 429.6, "ωB97M-V": 430.7, "Hartree–Fock": 433.6, "MP2": 431.5, "CCSD(T)": 431.5, "ZBL": 467.9, "Kr–C": 408.9, "Molière": 551.0}, {"distance_Å": 0.8, "r²SCAN": 269.4, "LDA": 265.3, "PBE0": 268.6, "ωB97M-V": 269.5, "Hartree–Fock": 272.3, "MP2": 270.3, "CCSD(T)": 270.3, "ZBL": 290.9, "Kr–C": 250.0, "Molière": 342.7}, {"distance_Å": 0.9, "r²SCAN": 173.7, "LDA": 170.1, "PBE0": 173.1, "ωB97M-V": 173.8, "Hartree–Fock": 176.5, "MP2": 174.3, "CCSD(T)": 174.4, "ZBL": 186.4, "Kr–C": 157.3, "Molière": 216.6}, {"distance_Å": 1.0, "r²SCAN": 111.9, "LDA": 108.9, "PBE0": 111.4, "ωB97M-V": 111.9, "Hartree–Fock": 114.4, "MP2": 112.2, "CCSD(T)": 112.3, "ZBL": 122.4, "Kr–C": 101.2, "Molière": 138.6}, {"distance_Å": 1.1, "r²SCAN": 71.57, "LDA": 69.22, "PBE0": 71.23, "ωB97M-V": 71.52, "Hartree–Fock": 73.38, "MP2": 71.78, "CCSD(T)": 71.82, "ZBL": 82.06, "Kr–C": 66.19, "Molière": 89.64}, {"distance_Å": 1.2, "r²SCAN": 46.06, "LDA": 44.2, "PBE0": 45.83, "ωB97M-V": 45.98, "Hartree–Fock": 47.43, "MP2": 46.25, "CCSD(T)": 46.2, "ZBL": 56.07, "Kr–C": 43.85, "Molière": 58.45}, {"distance_Å": 1.3, "r²SCAN": 29.99, "LDA": 28.47, "PBE0": 29.84, "ωB97M-V": 29.89, "Hartree–Fock": 31.11, "MP2": 30.18, "CCSD(T)": 30.09, "ZBL": 38.96, "Kr–C": 29.34, "Molière": 38.37}, {"distance_Å": 1.4, "r²SCAN": 19.84, "LDA": 18.54, "PBE0": 19.73, "ωB97M-V": 19.72, "Hartree–Fock": 20.83, "MP2": 20.04, "CCSD(T)": 19.92, "ZBL": 27.49, "Kr–C": 19.78, "Molière": 25.34}, {"distance_Å": 1.5, "r²SCAN": 13.37, "LDA": 12.24, "PBE0": 13.3, "ωB97M-V": 13.23, "Hartree–Fock": 14.3, "MP2": 13.58, "CCSD(T)": 13.45, "ZBL": 19.68, "Kr–C": 13.43, "Molière": 16.83}, {"distance_Å": 1.6, "r²SCAN": 9.213, "LDA": 8.206, "PBE0": 9.162, "ωB97M-V": 9.054, "Hartree–Fock": 10.11, "MP2": 9.432, "CCSD(T)": 9.302, "ZBL": 14.27, "Kr–C": 9.165, "Molière": 11.22}, {"distance_Å": 1.8, "r²SCAN": 4.773, "LDA": 3.944, "PBE0": 4.733, "ωB97M-V": 4.574, "Hartree–Fock": 5.611, "MP2": 4.999, "CCSD(T)": 4.862, "ZBL": 7.768, "Kr–C": 4.324, "Molière": 5.045}, {"distance_Å": 2.0, "r²SCAN": 2.8, "LDA": 2.183, "PBE0": 2.824, "ωB97M-V": 2.648, "Hartree–Fock": 3.283, "MP2": 2.902, "CCSD(T)": 2.918, "ZBL": 4.398, "Kr–C": 2.068, "Molière": 2.297}, {"distance_Å": 2.2, "r²SCAN": 1.512, "LDA": 1.167, "PBE0": 1.535, "ωB97M-V": 1.535, "Hartree–Fock": 1.879, "MP2": 1.587, "CCSD(T)": 1.602, "ZBL": 2.57, "Kr–C": 0.999, "Molière": 1.057}, {"distance_Å": 2.4, "r²SCAN": 0.813, "LDA": 0.565, "PBE0": 0.835, "ωB97M-V": 0.826, "Hartree–Fock": 1.082, "MP2": 0.868, "CCSD(T)": 0.879, "ZBL": 1.539, "Kr–C": 0.487, "Molière": 0.49}, {"distance_Å": 2.6, "r²SCAN": 0.431, "LDA": 0.255, "PBE0": 0.452, "ωB97M-V": 0.441, "Hartree–Fock": 0.624, "MP2": 0.471, "CCSD(T)": 0.478, "ZBL": 0.94, "Kr–C": 0.239, "Molière": 0.229}, {"distance_Å": 2.8, "r²SCAN": 0.224, "LDA": 0.099, "PBE0": 0.242, "ωB97M-V": 0.232, "Hartree–Fock": 0.36, "MP2": 0.253, "CCSD(T)": 0.256, "ZBL": 0.582, "Kr–C": 0.118, "Molière": 0.107}, {"distance_Å": 3.0, "r²SCAN": 0.111, "LDA": 0.023, "PBE0": 0.127, "ωB97M-V": 0.12, "Hartree–Fock": 0.207, "MP2": 0.132, "CCSD(T)": 0.133, "ZBL": 0.365, "Kr–C": 0.059, "Molière": 0.051}, {"distance_Å": 3.25, "r²SCAN": 0.042, "LDA": -0.015, "PBE0": 0.054, "ωB97M-V": 0.05, "Hartree–Fock": 0.104, "MP2": 0.055, "CCSD(T)": 0.055, "ZBL": 0.206, "Kr–C": 0.025, "Molière": 0.02}, {"distance_Å": 3.5, "r²SCAN": 0.012, "LDA": -0.025, "PBE0": 0.021, "ωB97M-V": 0.019, "Hartree–Fock": 0.051, "MP2": 0.02, "CCSD(T)": 0.019, "ZBL": 0.118, "Kr–C": 0.01, "Molière": 0.008}], "closest_approach": {"about": "The turning point of a head-on collision with that energy in the centre-of-mass frame, by interpolating each method's energies.", "values": [{"energy_eV": 1, "distance_Å": {"r²SCAN": 2.333, "LDA": 2.245, "PBE0": 2.341, "ωB97M-V": 2.339, "Hartree–Fock": 2.429, "MP2": 2.353, "CCSD(T)": 2.357, "ZBL": 2.574, "Kr–C": 2.2, "Molière": 2.214}, "formulas'_errors_in_%_of_r²SCAN's_distance": {"ZBL": 10.3, "Kr–C": -5.7, "Molière": -5.1}, "of_the_methods_but_Hartree–Fock": {"spread_in_%_of_r²SCAN's_distance": 4.8, "against_ZBL": "all stop the atoms closer together"}}, {"energy_eV": 3, "distance_Å": {"r²SCAN": 1.975, "LDA": 1.89, "PBE0": 1.978, "ωB97M-V": 1.953, "Hartree–Fock": 2.033, "MP2": 1.988, "CCSD(T)": 1.99, "ZBL": 2.141, "Kr–C": 1.899, "Molière": 1.932}, "formulas'_errors_in_%_of_r²SCAN's_distance": {"ZBL": 8.4, "Kr–C": -3.9, "Molière": -2.2}, "of_the_methods_but_Hartree–Fock": {"spread_in_%_of_r²SCAN's_distance": 5.0, "against_ZBL": "all stop the atoms closer together"}}, {"energy_eV": 10, "distance_Å": {"r²SCAN": 1.577, "LDA": 1.55, "PBE0": 1.576, "ωB97M-V": 1.573, "Hartree–Fock": 1.603, "MP2": 1.583, "CCSD(T)": 1.58, "ZBL": 1.715, "Kr–C": 1.577, "Molière": 1.629}, "formulas'_errors_in_%_of_r²SCAN's_distance": {"ZBL": 8.7, "Kr–C": 0.0, "Molière": 3.3}, "of_the_methods_but_Hartree–Fock": {"spread_in_%_of_r²SCAN's_distance": 2.1, "against_ZBL": "all stop the atoms closer together"}}, {"energy_eV": 30, "distance_Å": {"r²SCAN": 1.3, "LDA": 1.288, "PBE0": 1.299, "ωB97M-V": 1.299, "Hartree–Fock": 1.309, "MP2": 1.301, "CCSD(T)": 1.301, "ZBL": 1.375, "Kr–C": 1.294, "Molière": 1.359}, "formulas'_errors_in_%_of_r²SCAN's_distance": {"ZBL": 5.7, "Kr–C": -0.4, "Molière": 4.6}, "of_the_methods_but_Hartree–Fock": {"spread_in_%_of_r²SCAN's_distance": 1.0, "against_ZBL": "all stop the atoms closer together"}}, {"energy_eV": 100, "distance_Å": {"r²SCAN": 1.025, "LDA": 1.019, "PBE0": 1.024, "ωB97M-V": 1.025, "Hartree–Fock": 1.03, "MP2": 1.026, "CCSD(T)": 1.026, "ZBL": 1.05, "Kr–C": 1.003, "Molière": 1.075}, "formulas'_errors_in_%_of_r²SCAN's_distance": {"ZBL": 2.4, "Kr–C": -2.2, "Molière": 4.8}, "of_the_methods_but_Hartree–Fock": {"spread_in_%_of_r²SCAN's_distance": 0.7, "against_ZBL": "all stop the atoms closer together"}}, {"energy_eV": 300, "distance_Å": {"r²SCAN": 0.776, "LDA": 0.773, "PBE0": 0.776, "ωB97M-V": 0.776, "Hartree–Fock": 0.778, "MP2": 0.777, "CCSD(T)": 0.777, "ZBL": 0.793, "Kr–C": 0.762, "Molière": 0.829}, "formulas'_errors_in_%_of_r²SCAN's_distance": {"ZBL": 2.2, "Kr–C": -1.8, "Molière": 6.7}, "of_the_methods_but_Hartree–Fock": {"spread_in_%_of_r²SCAN's_distance": 0.5, "against_ZBL": "all stop the atoms closer together"}}, {"energy_eV": 1000, "distance_Å": {"r²SCAN": 0.543, "LDA": 0.542, "PBE0": 0.543, "ωB97M-V": 0.543, "Hartree–Fock": 0.544, "MP2": 0.543, "CCSD(T)": 0.543, "ZBL": 0.555, "Kr–C": 0.537, "Molière": 0.581}, "formulas'_errors_in_%_of_r²SCAN's_distance": {"ZBL": 2.3, "Kr–C": -1.2, "Molière": 7.0}, "of_the_methods_but_Hartree–Fock": {"spread_in_%_of_r²SCAN's_distance": 0.3, "against_ZBL": "all stop the atoms closer together"}}, {"energy_eV": 3000, "distance_Å": {"r²SCAN": 0.3709, "LDA": 0.3704, "PBE0": 0.3708, "ωB97M-V": 0.3709, "Hartree–Fock": 0.3712, "MP2": 0.371, "CCSD(T)": 0.3711, "ZBL": 0.3804, "Kr–C": 0.3689, "Molière": 0.3859}, "formulas'_errors_in_%_of_r²SCAN's_distance": {"ZBL": 2.6, "Kr–C": -0.5, "Molière": 4.0}, "of_the_methods_but_Hartree–Fock": {"spread_in_%_of_r²SCAN's_distance": 0.2, "against_ZBL": "all stop the atoms closer together"}}]}, "momentum_transfer_cross_section": {"about": "The classical scattering integral of 1 − cos θ over the impact area, at that energy in the centre-of-mass frame, by our own quadrature. A calculated curve counts only where it's positive, so the pair's attraction is left out. The nuclear stopping is the energy that the moving atom loses to one at rest, integrated over the impact area, and so is that area times half its loss in a head-on collision. It's for the elements' mean masses, and leaves out electronic stopping.", "values": [{"energy_eV": 100, "area_Å²": {"r²SCAN": 3.81, "LDA": 3.76, "PBE0": 3.8, "ωB97M-V": 3.81, "Hartree–Fock": 3.84, "MP2": 3.81, "CCSD(T)": 3.81, "ZBL": 4.08, "Kr–C": 3.71, "Molière": 4.2}, "formulas'_errors_in_%_of_r²SCAN's_area": {"ZBL": 7.3, "Kr–C": -2.6, "Molière": 10.3}, "nuclear_stopping": {"Ne on Bi": {"energy_in_the_laboratory_eV": 110, "eV_Å²": {"r²SCAN": 67.0, "ZBL": 71.9}}, "Bi on Ne": {"energy_in_the_laboratory_eV": 1136, "eV_Å²": {"r²SCAN": 694.0, "ZBL": 745.0}}}}, {"energy_eV": 300, "area_Å²": {"r²SCAN": 2.32, "LDA": 2.3, "PBE0": 2.31, "ωB97M-V": 2.32, "Hartree–Fock": 2.33, "MP2": 2.32, "CCSD(T)": 2.32, "ZBL": 2.4, "Kr–C": 2.21, "Molière": 2.59}, "formulas'_errors_in_%_of_r²SCAN's_area": {"ZBL": 3.7, "Kr–C": -4.5, "Molière": 11.9}, "nuclear_stopping": {"Ne on Bi": {"energy_in_the_laboratory_eV": 329, "eV_Å²": {"r²SCAN": 122.0, "ZBL": 127.0}}, "Bi on Ne": {"energy_in_the_laboratory_eV": 3407, "eV_Å²": {"r²SCAN": 1270.0, "ZBL": 1310.0}}}}, {"energy_eV": 1000, "area_Å²": {"r²SCAN": 1.17, "LDA": 1.17, "PBE0": 1.17, "ωB97M-V": 1.18, "Hartree–Fock": 1.18, "MP2": 1.18, "CCSD(T)": 1.18, "ZBL": 1.23, "Kr–C": 1.14, "Molière": 1.35}, "formulas'_errors_in_%_of_r²SCAN's_area": {"ZBL": 4.6, "Kr–C": -2.7, "Molière": 15.3}, "nuclear_stopping": {"Ne on Bi": {"energy_in_the_laboratory_eV": 1097, "eV_Å²": {"r²SCAN": 207.0, "ZBL": 216.0}}, "Bi on Ne": {"energy_in_the_laboratory_eV": 11356, "eV_Å²": {"r²SCAN": 2140.0, "ZBL": 2240.0}}}}, {"energy_eV": 3000, "area_Å²": {"r²SCAN": 0.578, "LDA": 0.576, "PBE0": 0.578, "ωB97M-V": 0.578, "Hartree–Fock": 0.579, "MP2": 0.579, "CCSD(T)": 0.579, "ZBL": 0.604, "Kr–C": 0.567, "Molière": 0.646}, "formulas'_errors_in_%_of_r²SCAN's_area": {"ZBL": 4.5, "Kr–C": -1.9, "Molière": 11.6}, "nuclear_stopping": {"Ne on Bi": {"energy_in_the_laboratory_eV": 3290, "eV_Å²": {"r²SCAN": 306.0, "ZBL": 319.0}}, "Bi on Ne": {"energy_in_the_laboratory_eV": 34068, "eV_Å²": {"r²SCAN": 3160.0, "ZBL": 3310.0}}}}]}, "electronic_states": {"about": "In r²SCAN. The screening is the energy as a share of the bare nuclei's repulsion. The spin is the excess of electrons with one spin over those with the other, or 2S. Where S² is well over S(S + 1), the determinant mixes several spin states, and its spin needn't be the true ground state's. Other methods' spins are given where their lowest configuration's differs. A dipole is positive if the second atom's end is. The next configuration's energy is over the lowest's, and is given only where one that was run lies within 1 eV. It has to differ in its numbers of σ, π, δ or φ electrons, or of doubly filled orbitals.", "values": [{"distance_Å": 0.25, "screening": 0.167, "electrons": "33 σ, 40 π, 16 δ, 4 φ", "spin": 1, "S²": 0.75, "highest_filled_level_eV": -2.64, "dipole_D": -5.23, "spin_in_other_methods": {"Hartree–Fock": 3}, "starts_tried": 13}, {"distance_Å": 0.3, "screening": 0.129, "electrons": "33 σ, 40 π, 16 δ, 4 φ", "spin": 1, "S²": 0.75, "highest_filled_level_eV": -3.47, "dipole_D": -2.57, "starts_tried": 8}, {"distance_Å": 0.35, "screening": 0.102, "electrons": "33 σ, 40 π, 16 δ, 4 φ", "spin": 1, "S²": 0.76, "highest_filled_level_eV": -5.01, "dipole_D": -1.98, "starts_tried": 6}, {"distance_Å": 0.4, "screening": 0.0821, "electrons": "33 σ, 40 π, 16 δ, 4 φ", "spin": 1, "S²": 0.76, "highest_filled_level_eV": -5.4, "dipole_D": -1.82, "next_configuration_eV": 0.77, "starts_tried": 6}, {"distance_Å": 0.45, "screening": 0.0665, "electrons": "33 σ, 40 π, 16 δ, 4 φ", "spin": 1, "S²": 0.76, "highest_filled_level_eV": -5.9, "dipole_D": -0.63, "starts_tried": 6}, {"distance_Å": 0.5, "screening": 0.0541, "electrons": "33 σ, 40 π, 16 δ, 4 φ", "spin": 1, "S²": 0.76, "highest_filled_level_eV": -5.36, "dipole_D": 0.71, "starts_tried": 6}, {"distance_Å": 0.6, "screening": 0.0363, "electrons": "33 σ, 40 π, 16 δ, 4 φ", "spin": 1, "S²": 0.76, "highest_filled_level_eV": -4.36, "dipole_D": 2.53, "starts_tried": 5}, {"distance_Å": 0.7, "screening": 0.0252, "electrons": "33 σ, 40 π, 16 δ, 4 φ", "spin": 1, "S²": 0.76, "highest_filled_level_eV": -4.15, "dipole_D": 1.86, "starts_tried": 6}, {"distance_Å": 0.8, "screening": 0.018, "electrons": "33 σ, 40 π, 16 δ, 4 φ", "spin": 1, "S²": 0.75, "highest_filled_level_eV": -4.37, "dipole_D": -2.3, "starts_tried": 8}, {"distance_Å": 0.9, "screening": 0.0131, "electrons": "33 σ, 40 π, 16 δ, 4 φ", "spin": 1, "S²": 0.75, "highest_filled_level_eV": -5.18, "dipole_D": -3.17, "starts_tried": 8}, {"distance_Å": 1.0, "screening": 0.00936, "electrons": "34 σ, 39 π, 16 δ, 4 φ", "spin": 1, "S²": 0.76, "highest_filled_level_eV": -4.47, "dipole_D": -4.72, "starts_tried": 11}, {"distance_Å": 1.1, "screening": 0.00659, "electrons": "34 σ, 39 π, 16 δ, 4 φ", "spin": 1, "S²": 0.76, "highest_filled_level_eV": -4.04, "dipole_D": -4.13, "starts_tried": 10}, {"distance_Å": 1.2, "screening": 0.00462, "electrons": "34 σ, 39 π, 16 δ, 4 φ", "spin": 1, "S²": 0.76, "highest_filled_level_eV": -3.83, "dipole_D": -3.84, "starts_tried": 9}, {"distance_Å": 1.3, "screening": 0.00326, "electrons": "34 σ, 39 π, 16 δ, 4 φ", "spin": 1, "S²": 0.76, "highest_filled_level_eV": -3.73, "dipole_D": -3.62, "starts_tried": 9}, {"distance_Å": 1.4, "screening": 0.00232, "electrons": "34 σ, 39 π, 16 δ, 4 φ", "spin": 1, "S²": 0.76, "highest_filled_level_eV": -3.7, "dipole_D": -3.38, "starts_tried": 9}, {"distance_Å": 1.5, "screening": 0.00168, "electrons": "34 σ, 39 π, 16 δ, 4 φ", "spin": 1, "S²": 0.75, "highest_filled_level_eV": -3.7, "dipole_D": -3.11, "starts_tried": 9}, {"distance_Å": 1.6, "screening": 0.00123, "electrons": "34 σ, 39 π, 16 δ, 4 φ", "spin": 1, "S²": 0.75, "highest_filled_level_eV": -3.73, "dipole_D": -2.8, "next_configuration_eV": 0.91, "starts_tried": 9}, {"distance_Å": 1.8, "screening": 0.000719, "electrons": "34 σ, 39 π, 16 δ, 4 φ", "spin": 1, "S²": 0.75, "highest_filled_level_eV": -3.82, "dipole_D": -2.17, "next_configuration_eV": 0.47, "starts_tried": 9}, {"distance_Å": 2.0, "screening": 0.000469, "electrons": "35 σ, 38 π, 16 δ, 4 φ", "spin": 3, "S²": 3.75, "highest_filled_level_eV": -3.82, "dipole_D": -2.05, "spin_in_other_methods": {"LDA": 1, "ωB97M-V": 1}, "next_configuration_eV": 0.08, "starts_tried": 10}, {"distance_Å": 2.2, "screening": 0.000278, "electrons": "35 σ, 38 π, 16 δ, 4 φ", "spin": 3, "S²": 3.75, "highest_filled_level_eV": -4.31, "dipole_D": -1.64, "next_configuration_eV": 0.58, "starts_tried": 11}, {"distance_Å": 2.4, "screening": 0.000163, "electrons": "35 σ, 38 π, 16 δ, 4 φ", "spin": 3, "S²": 3.75, "highest_filled_level_eV": -4.71, "dipole_D": -1.21, "next_configuration_eV": 0.95, "starts_tried": 11}, {"distance_Å": 2.6, "screening": 9.39e-05, "electrons": "35 σ, 38 π, 16 δ, 4 φ", "spin": 3, "S²": 3.75, "highest_filled_level_eV": -5.01, "dipole_D": -0.86, "starts_tried": 11}, {"distance_Å": 2.8, "screening": 5.24e-05, "electrons": "35 σ, 38 π, 16 δ, 4 φ", "spin": 3, "S²": 3.75, "highest_filled_level_eV": -5.21, "dipole_D": -0.59, "starts_tried": 11}, {"distance_Å": 3.0, "screening": 2.79e-05, "electrons": "35 σ, 38 π, 16 δ, 4 φ", "spin": 3, "S²": 3.75, "highest_filled_level_eV": -5.35, "dipole_D": -0.4, "starts_tried": 11}, {"distance_Å": 3.25, "screening": 1.14e-05, "electrons": "35 σ, 38 π, 16 δ, 4 φ", "spin": 3, "S²": 3.75, "highest_filled_level_eV": -5.45, "dipole_D": -0.23, "starts_tried": 11}, {"distance_Å": 3.5, "screening": 3.44e-06, "electrons": "35 σ, 38 π, 16 δ, 4 φ", "spin": 3, "S²": 3.75, "highest_filled_level_eV": -5.51, "dipole_D": -0.13, "starts_tried": 11}]}, "convergence_with_the_basis": [{"distance_Å": 0.35, "r²SCAN_eV": {"double_zeta": 3520.1, "triple_zeta": 3488.8, "quadruple_zeta": 3485.6}, "triple_over_quadruple_in_%": 0.1}, {"distance_Å": 0.8, "r²SCAN_eV": {"double_zeta": 273.6, "triple_zeta": 269.4, "quadruple_zeta": 268.6}, "triple_over_quadruple_in_%": 0.3}, {"distance_Å": 1.3, "r²SCAN_eV": {"double_zeta": 30.41, "triple_zeta": 29.99, "quadruple_zeta": 29.93}, "triple_over_quadruple_in_%": 0.2}, {"distance_Å": 2.0, "r²SCAN_eV": {"double_zeta": 2.831, "triple_zeta": 2.8, "quadruple_zeta": 2.791}, "triple_over_quadruple_in_%": 0.3}], "against_VASP": {"about": "How close VASP's PAW files can come. These are other runs than those above: r²SCAN without spin and with Fermi smearing of 0.3 eV, for the pair and its atoms, so that both codes treat spin and occupations alike. The values are free energies. VASP had its PBE-made files, a cubic box of 11 Å and the stated cutoff. Its error is against PySCF with all electrons, and includes those of its frozen cores, its overlapping spheres, its cutoff and its box, and that of PySCF's basis. The box's reached 3.5% in tests with Cs, at 3 eV. VASP's error is given as a percentage only where the all-electron repulsion is over 3 eV. A null is a run that didn't converge or finish, as VASP's may not where its spheres overlap far.", "values": [{"distance_Å": 0.9, "all_electrons_eV": 173.0, "VASP_eV": {"Ne and Bi at 400 eV": 64.22, "Ne and Bi_d at 400 eV": 108.5, "Ne_GW and Bi_sv_GW at 900 eV": 193.5}, "error_in_%": {"Ne and Bi at 400 eV": -62.9, "Ne and Bi_d at 400 eV": -37.3, "Ne_GW and Bi_sv_GW at 900 eV": 11.9}}, {"distance_Å": 1.0, "all_electrons_eV": 110.9, "VASP_eV": {"Ne and Bi at 400 eV": 40.67, "Ne and Bi_d at 400 eV": 67.44, "Ne_GW and Bi_sv_GW at 900 eV": 118.0}, "error_in_%": {"Ne and Bi at 400 eV": -63.3, "Ne and Bi_d at 400 eV": -39.2, "Ne_GW and Bi_sv_GW at 900 eV": 6.4}}, {"distance_Å": 1.1, "all_electrons_eV": 70.58, "VASP_eV": {"Ne and Bi at 400 eV": 27.2, "Ne and Bi_d at 400 eV": 44.91, "Ne_GW and Bi_sv_GW at 900 eV": 74.14}, "error_in_%": {"Ne and Bi at 400 eV": -61.5, "Ne and Bi_d at 400 eV": -36.4, "Ne_GW and Bi_sv_GW at 900 eV": 5.1}}, {"distance_Å": 1.2, "all_electrons_eV": 45.05, "VASP_eV": {"Ne and Bi at 400 eV": 19.68, "Ne and Bi_d at 400 eV": 31.82, "Ne_GW and Bi_sv_GW at 900 eV": 47.17}, "error_in_%": {"Ne and Bi at 400 eV": -56.3, "Ne and Bi_d at 400 eV": -29.4, "Ne_GW and Bi_sv_GW at 900 eV": 4.7}}, {"distance_Å": 1.3, "all_electrons_eV": 28.98, "VASP_eV": {"Ne and Bi at 400 eV": 15.34, "Ne and Bi_d at 400 eV": 23.28, "Ne_GW and Bi_sv_GW at 900 eV": 30.03}, "error_in_%": {"Ne and Bi at 400 eV": -47.1, "Ne and Bi_d at 400 eV": -19.7, "Ne_GW and Bi_sv_GW at 900 eV": 3.6}}, {"distance_Å": 1.4, "all_electrons_eV": 18.82, "VASP_eV": {"Ne and Bi at 400 eV": 12.39, "Ne and Bi_d at 400 eV": 16.96, "Ne_GW and Bi_sv_GW at 900 eV": 19.25}, "error_in_%": {"Ne and Bi at 400 eV": -34.2, "Ne and Bi_d at 400 eV": -9.9, "Ne_GW and Bi_sv_GW at 900 eV": 2.2}}, {"distance_Å": 1.5, "all_electrons_eV": 12.36, "VASP_eV": {"Ne and Bi at 400 eV": 9.926, "Ne and Bi_d at 400 eV": 12.06, "Ne_GW and Bi_sv_GW at 900 eV": 12.55}, "error_in_%": {"Ne and Bi at 400 eV": -19.7, "Ne and Bi_d at 400 eV": -2.4, "Ne_GW and Bi_sv_GW at 900 eV": 1.6}}, {"distance_Å": 1.6, "all_electrons_eV": 8.201, "VASP_eV": {"Ne and Bi at 400 eV": 7.636, "Ne and Bi_d at 400 eV": 8.342, "Ne_GW and Bi_sv_GW at 900 eV": 8.325}, "error_in_%": {"Ne and Bi at 400 eV": -6.9, "Ne and Bi_d at 400 eV": 1.7, "Ne_GW and Bi_sv_GW at 900 eV": 1.5}}, {"distance_Å": 1.8, "all_electrons_eV": 3.762, "VASP_eV": {"Ne and Bi at 400 eV": 3.927, "Ne and Bi_d at 400 eV": 3.89, "Ne_GW and Bi_sv_GW at 900 eV": 3.807}, "error_in_%": {"Ne and Bi at 400 eV": 4.4, "Ne and Bi_d at 400 eV": 3.4, "Ne_GW and Bi_sv_GW at 900 eV": 1.2}}, {"distance_Å": 2.0, "all_electrons_eV": 1.861, "VASP_eV": {"Ne and Bi at 400 eV": 1.886, "Ne and Bi_d at 400 eV": 1.912, "Ne_GW and Bi_sv_GW at 900 eV": 1.869}}, {"distance_Å": 2.2, "all_electrons_eV": 1.006, "VASP_eV": {"Ne and Bi at 400 eV": 0.99, "Ne and Bi_d at 400 eV": 1.025, "Ne_GW and Bi_sv_GW at 900 eV": 1.004}}]}, "run_times": ["a free atom's levels in PySCF, in r²SCAN and then Hartree–Fock, to choose its frozen core, 2 runs (1 atoms): 2 to 11 s each on 16 vCPUs (AMD EPYC, Intel Xeon).", "all-electron runs of a free atom in PySCF: a search of its configurations in r²SCAN, and then LDA, PBE0, ωB97M-V, Hartree–Fock, MP2 and CCSD(T), 2 runs (1 atoms): 15 to 87 s each on 16 vCPUs (AMD EPYC).", "all-electron runs of the pair at each distance in PySCF: a search of its configurations in r²SCAN, and then LDA, PBE0, ωB97M-V, Hartree–Fock, MP2 and CCSD(T) (2 atoms): 2,435 s on 32 vCPUs (Intel Xeon).", "a search of the pair's configurations, in all-electron Hartree–Fock in PySCF (2 atoms): 1,047 s on 16 vCPUs (AMD EPYC).", "all-electron r²SCAN single points without spin in PySCF, of the pair and its atoms (2 atoms): 122 s on 16 vCPUs (AMD EPYC)."]}